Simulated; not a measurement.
{"formula": "CsAlBr4", "space_group": "Pnma", "property": "spin–orbit splittings at the band edges", "method": {"name": "r²SCAN with spin–orbit coupling", "program": "dft", "known_error": "In our tests on 11 semiconductors with no atom heavier than tellurium, r²SCAN's split-off energies were typically 5% under the measured ones (in Carrier and Wei, arXiv:cond-mat/0403409), while its gaps are usually too narrow, and its spin splittings have had only one test against measurement (Sakano et al., arXiv:1205.3005)."}, "notes": ["The bands, and so the gap, were made self-consistent with spin–orbit coupling, with no atom moved.", "The crystal has an inversion, which with time reversal keeps every level twofold, so no band's spins are split.", "The remaining notes are on the crystal's structure and ground state.", "The gap of a halide in r²SCAN+rVV10 is typically 25 to 35% too narrow, by our tests."], "caution": "The crystal's structure or ground state is in some doubt; see the notes after the results.", "structure": {"cell": {"a": 12.082, "b": 7.404, "c": 9.791}, "sites": [["Cs", "4c", 0.1811, 0.25, 0.1731], ["Al", "4c", 0.0727, 0.25, 0.6926], ["Br", "4c", 0.2277, 0.25, 0.5555], ["Br", "4c", 0.4101, 0.25, 0.9291], ["Br", "8d", 0.0818, 0.0002, 0.8335]], "relaxed_in": "r²SCAN+rVV10", "starting_structure": "a measured one from the Crystallography Open Database"}, "values": {"r²SCAN_gap_without_the_coupling_eV": 5.11, "r²SCAN_gap_with_the_coupling_eV": 5.04, "valence_top_at": "Γ", "conduction_bottom_at": "Γ", "valence_spin_splitting_meV": 0, "valence_spin_splitting_coefficient_α_eV_Å": 0, "conduction_spin_splitting_meV": 0, "conduction_spin_splitting_coefficient_α_eV_Å": 0}, "ground_state": {"method": "r²SCAN+rVV10", "program": "dft", "energy_above_hull_meV_per_atom": 5, "magnetic_order": "none"}, "notes_on_the_results": {"notes": ["Without the coupling, neither edge is a threefold level that lies clear of the other bands, so no split-off energy is given.", "The remaining notes are on the crystal's structure and ground state.", "The crystal lies 5 meV per atom above another structure of this formula, one built by analogy with a form of CsTlBr₄, in space group P2_12_12_1."]}, "run_times": {"this_property": ["r²SCAN single point (24 atoms, 12 k-points): 19 s on 4 vCPUs (AMD EPYC).", "r²SCAN single point (24 atoms, 54 k-points): 12 s on 16 vCPUs (AMD EPYC).", "r²SCAN single point with band energies (24 atoms, 12 k-points, bands at 47 k-points): 18 s on 16 vCPUs (AMD EPYC).", "r²SCAN single point with band energies (24 atoms, 12 k-points, bands at 4 k-points): 31 s on 4 vCPUs (Intel Xeon).", "r²SCAN+SOC single point with band energies (24 atoms, 12 k-points, with a search for the band edges over many further k-points): 34 s on 16 vCPUs (AMD EPYC).", "Together these used 20 vCPU-minutes."]}}